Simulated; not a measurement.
{"formula": "Co3PaO6", "space_group": "P-1", "property": "effective masses", "method": {"name": "r²SCAN+U without spin–orbit coupling or phonons, as the bare bands' conductivity masses, averaged over each edge's carriers at 300 K", "program": "The DFT code and BoltzTraP2 26.3.1", "known_error": "We have no test on magnets or on f bands, whose masses depend strongly on the functional and the U."}, "notes": ["A carrier's mass is the harmonic mean over directions.", "The distance to the next band is the least at one k-point, among the states within 0.1 eV of the edge.", "A density-of-states mass is that of one band with both spins which would hold as many carriers.", "The moments are held in their order, which a real crystal may have lost at 300 K. Another order, even of nearly the same energy, can halve or double a heavy mass.", "These masses can depend strongly on the U, and with the same U two codes differed by a quarter in one of our tests. Real carriers in such a crystal may hop as small polarons, which are left out.", "In reality an actinide's 5f bands are much changed by spin–orbit coupling and by correlation, which are left out, so the figures for any edge that is made of them are only a rough guide.", "Coordinates of k are in the reciprocal axes of the conventional cell.", "The remaining notes are on the crystal's structure and ground state.", "Few compounds of Pa have been made, so a missing competing phase is likelier than usual.", "In our tests on oxides, the gap in r²SCAN with a U missed measured ones by 0.5 eV on average, and was about as often too wide as too narrow.", "r²SCAN+U can choose the wrong magnetic order, or give one to a crystal that really has none."], "caution": "Some of these results are doubtful; see the notes after them.", "values": {"electron_mass_mₑ": 2.4, "electron_masses_by_direction_mₑ": {"at 16° from c": 1.1, "at 11° from [11−1]": 2.8, "at 8° from [1−10]": 23}, "electron_density_of_states_mass_mₑ": 2.3, "effective_density_of_conduction_states_at_300_K_per_cm3": 8.8e+19, "conduction_bottom_at": "zone-boundary point k = (0.5, 0.5, 0.5)", "distance_to_the_next_conduction_band_of_its_spin_eV": 1.1, "distance_to_the_conduction_bottom_of_the_other_spin_eV": 0.33, "hole_mass_mₑ": 1.6, "hole_masses_by_direction_mₑ": {"at 11° from b": 0.95, "at 11° from a": 1.7, "at 7° from the normal to the ab plane": 5.0}, "hole_density_of_states_mass_mₑ": 1.3, "effective_density_of_valence_states_at_300_K_per_cm3": 3.6e+19, "valence_top_at": "zone-boundary point k = (0, 0.5, 0)", "distance_to_the_next_valence_band_of_its_spin_eV": 0.2, "distance_to_the_valence_top_of_the_other_spin_eV": 0.43}, "structure": {"cell": {"a": 5.648, "b": 6.055, "c": 6.014, "alpha": 59.47, "beta": 64.41, "gamma": 89.66}, "sites": [["Co", "1a", 0, 0, 0], ["Co", "1b", 0, 0, 0.5], ["Co", "1c", 0, 0.5, 0], ["Pa", "1h", 0.5, 0.5, 0.5], ["O", "2i", 0.1949, 0.1986, 0.5938], ["O", "2i", 0.2188, 0.7163, 0.5739], ["O", "2i", 0.2111, 0.2257, 0.0085]], "relaxed_in": "r²SCAN+U (U = 2.3 eV on Co)", "starting_structure": "a calculated one from the Alexandria database"}, "ground_state": {"method": "r²SCAN+U", "program": "dft", "energy_above_hull_meV_per_atom": 253, "magnetic_order": "ferrimagnetic"}, "notes_on_the_results": {"notes": ["The gap of these bands, 1.05 eV, is well under HSE06's, 2.34, but HSE06 can overstate the gaps of such compounds, so either may be the nearer."]}, "run_times": {"this_property": ["r²SCAN+U single point with band energies, 5 runs (10 atoms, 252 k-points, spin-polarised): from 81 s (bands at 197 k-points) to 1.7 min (bands at 265 k-points) on 16 vCPUs (Intel Xeon), summing to 7.3 min.", "BoltzTraP2, band interpolation and Boltzmann transport (10 atoms, 6 bands, 716 irreducible k-points): 16 s on 4 vCPUs (AMD EPYC).", "Together these used 2.0 vCPU-hours."]}}